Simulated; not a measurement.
{"formula": "CaZnO2", "space_group": "Pnma", "property": "Seebeck coefficient against doping and temperature", "of": {"carriers": "holes"}, "method": {"name": "Boltzmann equation at a constant relaxation time, on r²SCAN's bands with spin–orbit coupling", "program": "The DFT code and BoltzTraP2 26.3.1", "known_error": "In our only tests with gaps over 1 eV in r²SCAN, on three oxides and TiCoSb, whose gaps reach 2.2 eV, it fell short of all 14 measured coefficients, typically by a third. Our checks add no k-points between the lines that a note describes, so a value can occasionally be off by several times what they show, above all where many bands cross near an edge, as in a supercell."}, "notes": ["Each mass is that of one parabolic band with as many holes and the same conductivity or Seebeck coefficient.", "While one sign of carrier conducts, the coefficient depends on how the relaxation time changes with energy, and not on its length. The second set of values has scattering in proportion to the density of states, which in doped crystals missed measurements by more, nearly always falling short, and sometimes had the wrong sign.", "Doping only moves the Fermi level in the static crystal's bands, which is crude at 10²¹ per cm³. Phonon drag and polarons are left out, and whether the crystal can be so doped or so heated isn't calculated.", "The remaining notes are on the crystal's structure and ground state.", "The gap in r²SCAN is typically 20 to 30% too narrow, by our tests."], "caution": "Some of these results are doubtful; see the notes after them.", "values": {"net_doping_per_cm3": [1e+18, 1e+19, 1e+20, 1e+21], "seebeck_coefficient_microvolt_per_K": {"300 K": [695, 497, 301, 124], "600 K": [772, 574, 376, 182], "900 K": [808, 610, 412, 214]}, "seebeck_coefficient_with_scattering_by_density_of_states_microvolt_per_K": {"300 K": [640, 442, 251, 102], "600 K": [742, 543, 347, 164], "900 K": [786, 588, 390, 197]}, "seebeck_coefficient_by_axis_microvolt_per_K": {"a": {"300 K": [701, 502, 307, 130], "600 K": [778, 579, 382, 187], "900 K": [810, 612, 413, 215]}, "b": {"300 K": [668, 470, 275, 102], "600 K": [769, 571, 374, 195], "900 K": [867, 669, 472, 291]}, "c": {"300 K": [672, 474, 278, 95], "600 K": [739, 541, 343, 149], "900 K": [781, 582, 384, 190]}}, "conductivity_over_relaxation_time_1e18_per_ohm_m_s": {"300 K": [0.018, 0.18, 1.7, 17], "600 K": [0.016, 0.16, 1.6, 16], "900 K": [0.015, 0.15, 1.5, 14]}, "conductivity_over_relaxation_time_by_axis_1e18_per_ohm_m_s": {"a": {"300 K": [0.042, 0.42, 4.2, 41], "600 K": [0.041, 0.41, 4.0, 40], "900 K": [0.038, 0.38, 3.8, 37]}, "b": {"300 K": [0.0016, 0.016, 0.15, 1.2], "600 K": [0.0012, 0.012, 0.12, 1.1], "900 K": [0.0013, 0.013, 0.12, 1.3]}, "c": {"300 K": [0.0092, 0.092, 0.9, 7.2], "600 K": [0.0066, 0.066, 0.65, 5.6], "900 K": [0.0053, 0.053, 0.52, 4.7]}}, "fermi_level_below_the_valence_band_top_eV": {"300 K": [-0.14, -0.08, -0.02, 0.07], "600 K": [-0.34, -0.22, -0.1, 0.04], "900 K": [-0.56, -0.38, -0.2, 0.0]}, "conductivity_mass_in_electron_masses": {"300 K": [1.6, 1.6, 1.6, 1.7], "600 K": [1.7, 1.7, 1.8, 1.8], "900 K": [1.9, 1.9, 1.9, 2.0]}, "seebeck_mass_in_electron_masses": {"300 K": [4.8, 4.8, 4.8, 4.7], "600 K": [4.3, 4.3, 4.3, 4.1], "900 K": [3.8, 3.8, 3.8, 3.6]}, "highest_power_factor_over_relaxation_time_1e10_W_per_m_K2_s": {"300 K": 26, "600 K": 52, "900 K": 66}, "doping_at_that_power_factor_per_cm3": {"300 K": 7e+20, "600 K": 1e+21, "900 K": 1e+21}, "seebeck_coefficient_at_that_power_factor_microvolt_per_K": {"300 K": 151, "600 K": 182, "900 K": 214}, "gap_of_these_bands_eV": 2.69}, "structure": {"cell": {"a": 5.58, "b": 3.183, "c": 10.709}, "sites": [["Ca", "4c", 0.1255, 0.25, 0.1417], ["Zn", "4c", 0.3705, 0.25, 0.8887], ["O", "4c", 0.1081, 0.25, 0.7446], ["O", "4c", 0.2471, 0.25, 0.4803]], "relaxed_in": "r²SCAN", "starting_structure": "a calculated one from the Alexandria database"}, "ground_state": {"method": "r²SCAN", "program": "dft", "energy_above_hull_meV_per_atom": 34, "magnetic_order": "none"}, "notes_on_the_results": {"notes": ["The bands have a gap of 2.69 eV, against a gap of 2.69 eV without spin–orbit coupling.", "Within 0.3 eV of their top, the valence bands have maxima at a point near k = (0, 0.31, 0) (2 valleys), at the zone-boundary point k = (0, 0.5, 0) (one valley, 0.06 eV lower) and at Γ (one valley, 0.25 eV lower). Here k is in the reciprocal axes of the conventional cell. Valleys with a barrier of under 15 meV between them count as one. Where two bands cross, the interpolation can make the crossing look like a valley.", "The sums count the calculated bands' states within 1.2 eV of the band edges, with BoltzTraP2's limit on the Fermi function's argument (fd._FD_XMAX) set to 60. For the second set, our script finds the mean squared velocity at each energy in bins of 0.005 meV, on up to eight randomly shifted k-meshes.", "BoltzTraP2 interpolated the bands from 590 k-points that symmetry leaves distinct, and misses further points near the edges by about 1 meV. The crystal's lattice planes lie up to 10.7 Å apart, so each k-point near a band edge was put on a line of 12 across the zone, at right angles to those planes. As a check, the sums were repeated with lines of half as many, and with a Fourier series that is smoother from one line to the next, each time with other random shifts. That changes the given tables of Seebeck coefficients and conductivities by 3% or less, with a coefficient's size taken as at least 86 μV/K and at most 500.", "The values without an axis are for grains of all orientations side by side. It can conduct under 5% as well along b as it does at best, so the coefficient there is of little use.", "The highest power factor is sought among the dopings of 10¹⁷ to 10²¹ per cm³ that give the coefficient the carriers' own sign, and leave the Fermi level within 0.5 eV of the gap. At 600 and 900 K it is still rising at one of those limits."]}, "run_times": {"this_property": ["r²SCAN+SOC single point with band energies, 5 runs (16 atoms, 60 k-points): from 22 s (bands at 50 k-points) to 1.8 min (bands at 154 k-points) on 16 vCPUs, summing to 4.2 min.", "BoltzTraP2, band interpolation and Boltzmann transport, 3 runs (16 atoms, 14 bands): from 26 s (389 irreducible k-points) to 34 s (590 irreducible k-points) on 4 vCPUs (AMD EPYC), summing to 90 s.", "BoltzTraP2, band interpolation and search for valleys (16 atoms, 14 bands, 288 irreducible k-points): 3 s on 4 vCPUs (AMD EPYC).", "Together these used 74 vCPU-minutes."]}}